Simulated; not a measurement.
{"formula": "Pb4Zr3TiO12", "space_group": "P1", "property": "point defect", "of": {"defect": "F on O's site", "site": ["O", "1a", 0.5038, 0.9061, 0.0148]}, "method": {"name": "HSE06 supercell at one k-point, with the atoms held where r²SCAN left them after a search in PBEsol, and corrected for its size", "program": "VASP 6.6.1, with our DFT code for the band gap and the permittivities, and pydefect 0.10.1 for the correction", "known_error": "Twenty donors' levels were 0.13 eV from measured ones on average, but the eight deeper than 0.1 eV were 0.3 off and the worst 1.2."}, "notes": ["Only the nearest neighbours are listed, so longer bonds may be left out.", "In such a compound of Pb and Ti, HSE06's gap may be too wide as well as too narrow, and the levels' depths err with it.", "The remaining notes are on the crystal's structure and ground state.", "In a wide-gap oxide of Ti, V, Nb, Ta, Mo or W, the gap in r²SCAN is typically 0 to 15% below the measured edge of absorption, by our tests.", "With spin–orbit coupling a gap in r²SCAN is usually too narrow, so it needn't be nearer the real one than the gap without."], "caution": "Some of these results are doubtful; see the notes after them.", "values": {"host_band_gap_eV": 3.97, "stable_charges": null, "transition_levels": [{"charges": "+1/0", "above_valence_band_eV": null, "below_conduction_band_eV": null}]}, "structure": {"cell": {"a": 5.81, "b": 5.876, "c": 10.075, "alpha": 73.4, "beta": 90.15, "gamma": 60.12}, "sites": [["Pb", "1a", 0, 0, 0], ["Pb", "1a", 0.2376, 0.5019, 0.7444], ["Pb", "1a", 0.4798, 0.0087, 0.476], ["Pb", "1a", 0.7277, 0.5178, 0.2364], ["Zr", "1a", 0.1369, 0.6946, 0.3721], ["Zr", "1a", 0.6442, 0.6903, 0.8777], ["Zr", "1a", 0.892, 0.1885, 0.6255], ["Ti", "1a", 0.3901, 0.1994, 0.1219], ["O", "1a", 0.0122, 0.8871, 0.5159], ["O", "1a", 0.0321, 0.3847, 0.0228], ["O", "1a", 0.0361, 0.3901, 0.4848], ["O", "1a", 0.2971, 0.8864, 0.7402], ["O", "1a", 0.3059, 0.9024, 0.2602], ["O", "1a", 0.3111, 0.3876, 0.2541], ["O", "1a", 0.5038, 0.9061, 0.0148], ["O", "1a", 0.5144, 0.39, 0.5116], ["O", "1a", 0.5263, 0.3901, -0.0004], ["O", "1a", 0.7748, 0.9036, 0.2382], ["O", "1a", 0.8227, 0.8853, 0.7706], ["O", "1a", 0.82, 0.3858, 0.7708]], "relaxed_in": "r²SCAN", "starting_structure": "a calculated one from the Materials Project"}, "ground_state": {"method": "r²SCAN", "program": "our DFT code", "energy_above_hull_meV_per_atom": 35, "magnetic_order": "none"}, "notes_on_the_results": {"notes": ["Charges from +1 to −1 were calculated, in a supercell of 60 atoms whose images lie 10.1 Å apart. There, at one mean-value k-point, away from Γ, VASP relaxed 14 defect structures with PBEsol, and then, with r²SCAN, the best at each charge that the defect held. A relaxation stops, often at its first step in the second functional, once it is predicted to gain under 4 meV more in the first or 8 meV in the second, and that gain is counted. One that runs out of steps may have up to 50 meV left. The size correction (after Kumagai and Oba) uses a static permittivity of 36 to 136 by axis. Of three sites it is on the one that is lowest at a charge of +1, by 0.09 and 0.11 eV in PBEsol. Its other charges were started only there, and on another site its levels may differ. Of the twelve sites that O has, only three were calculated.", "VASP then ran HSE06 on three of the defect's structures and on the perfect cell, with the atoms held. Those are the states that were stable in r²SCAN or might become so, and the hybrid hasn't tested any other charge. The valence-band top is the perfect cell's highest level, moved by r²SCAN's step from its k-point to the true top, and the gap of 4.0 eV is HSE06's by our DFT code. These values leave out spin–orbit coupling, which narrows the ground state's gap by 0.10 eV.", "The study in r²SCAN has these doubts. An electron traps itself beside it by 0.66 eV, and in the perfect crystal by 0.60 eV, so the defect hardly binds it, and the energy and levels at a charge of 0 aren't counted. The hybrid ran only on its structures, so a level beside a charge of 0 isn't settled here either.", "As the Fermi level rises through the gap, the defect's charge seems to go from +1 to 0. (+1/0) isn't settled, and came out 3.27 eV above the valence-band top and 0.70 eV below the conduction-band bottom. No negative state was found to be stable in the gap (but no starting structure put a second electron into the first one's distortion).", "Counting from the valence-band top, the study from r²SCAN's energies, in the same gap, has (+1/0) at 3.31 eV. That study's energy at a charge of 0 isn't plain r²SCAN's, whose self-interaction tends to spread a carrier. The trapped electron's energy is taken from its orbital, as calculated in the same structure without that carrier. Not all of that study's levels are settled.", "At a charge of +1, it has 1 Zr at 2.13 Å and 1 Ti at 2.27 Å, where O had 1 Zr at 2.04 Å, 1 Ti at 2.12 Å and 1 Pb at 2.45 Å (of which 1 Pb is now 2.72 Å away). At a charge of 0, with one unpaired electron and 92% of the atoms' spin on one Ti, it has 1 Zr at 2.14 Å and 1 Ti at 2.26 Å, where O had 1 Zr at 2.04 Å, 1 Ti at 2.12 Å and 1 Pb at 2.45 Å (of which 1 Pb is now 2.73 Å away).", "With self-interaction taken out, the study in r²SCAN traps an electron 0.66 eV from the conduction-band bottom, at a charge of 0. Methods can differ by half an eV or more on such a carrier, even on one structure.", "Another form of this crystal is 4 meV per atom lower, so this one may be unstable to a distortion that this supercell can't hold."]}, "run_times": {"this_property": ["Our DFT code, r²SCAN single point (20 atoms, 32 k-points): 38 s on 4 vCPUs (Intel Xeon).", "Our DFT code, HSE06 single point with band energies (20 atoms, 24 k-points, bands at 3 k-points): 2.1 min on 16 vCPUs (AMD EPYC).", "Our DFT code, r²SCAN single point with band energies (20 atoms, 75 k-points, bands at 4 k-points): 14 s on 16 vCPUs (AMD EPYC).", "Our DFT code, r²SCAN DFPT Γ-point phonons, permittivity and Born charges with their ground state (20 atoms, 32 k-points, further k-points of its own for the field's response): 1.8 min on 16 vCPUs (AMD EPYC).", "Our DFT code, r²SCAN DFPT Γ-point phonons with their ground state (20 atoms, 140 k-points): 4.0 min on 16 vCPUs (AMD EPYC).", "pydefect, finite-size charge corrections, 19 runs: 2 to 3 s each on 4 vCPUs (AMD EPYC), summing to 43 s.", "Its runs, timed or not, include those on the perfect crystal, and the semilocal search for the defect's structures."]}}